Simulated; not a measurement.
{"formula": "LiCe2Ag3S6", "space_group": "C2/m", "property": "spin–orbit splittings at the band edges", "method": {"name": "r²SCAN with spin–orbit coupling", "program": "dft", "known_error": "In our tests on 11 semiconductors with no atom heavier than tellurium, r²SCAN's split-off energies were typically 5% under the measured ones (in Carrier and Wei, arXiv:cond-mat/0403409), while its gaps are usually too narrow, and its spin splittings have had only one test against measurement (Sakano et al., arXiv:1205.3005)."}, "notes": ["The bands, and so the gap, were made self-consistent with spin–orbit coupling, with no atom moved.", "The crystal has an inversion, which with time reversal keeps every level twofold, so no band's spins are split.", "Coordinates of k are in the reciprocal axes of the conventional cell.", "The remaining notes are on the crystal's structure and ground state.", "r²SCAN leaves the 4f electron of trivalent Ce at the Fermi level, which can make an insulator a metal. A partly filled 4f shell has several states in r²SCAN, and a calculation can end in one that is up to 0.1 eV per atom above the lowest.", "r²SCAN puts Cu's and Ag's filled d levels too high, so such a compound's gap is typically 0.6 to 1.1 eV too narrow, and can close."], "caution": "The crystal's structure or ground state is in some doubt; see the notes after the results.", "values": {"r²SCAN_gap_without_the_coupling_eV": 0.58, "r²SCAN_gap_with_the_coupling_eV": 0.45, "valence_top_at": "zone-boundary point k = (0.5, 0.5, 0)", "conduction_bottom_at": "zone-boundary point k = (0.5, 0.5, 0)", "valence_spin_splitting_meV": 0, "valence_spin_splitting_coefficient_α_eV_Å": 0, "conduction_spin_splitting_meV": 0, "conduction_spin_splitting_coefficient_α_eV_Å": 0}, "structure": {"cell": {"a": 16.152, "b": 4.116, "c": 7.677, "beta": 99.6}, "sites": [["Li", "2a", 0, 0, 0], ["Ag", "2c", 0, 0, 0.5], ["Ag", "4i", 0.3312, 0, 0.1664], ["Ce", "4i", 0.3447, 0, 0.6813], ["S", "4i", 0.1674, 0, 0.0895], ["S", "4i", 0.1691, 0, 0.5664], ["S", "4i", 0.4934, 0, 0.2441]], "relaxed_in": "r²SCAN", "starting_structure": "a calculated one from the Alexandria database"}, "ground_state": {"method": "r²SCAN", "program": "dft", "energy_above_hull_meV_per_atom": 51, "magnetic_order": "none"}, "notes_on_the_results": {"notes": ["Without the coupling, neither edge is a threefold level that lies clear of the other bands, so no split-off energy is given.", "The remaining notes are on the crystal's structure and ground state.", "Its Ce comes out tetravalent, with no moment, which is doubtful in a compound without N, O, F or Cl: in our tests Ce was trivalent in all 30 such compounds that had a gap and a measured structure, though most of their formulas ask for that. So the real crystal, if it exists, may have moments on Ce, and then a narrower gap or none, whatever the method's usual error."]}, "run_times": {"this_property": ["r²SCAN+SOC single point with band energies (12 atoms, 80 k-points, with a search for the band edges over many further k-points): 26 s on 16 vCPUs (Intel Xeon)."]}}